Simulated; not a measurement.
{"material": "amorphous SiO₂/largely crystalline HfO₂ with an oxide layer of 75% Ta and 25% P", "family": "dipole layers between amorphous silica and largely crystalline hafnia", "design": {"dopant": "Ta", "codopant": "P", "share": 25}, "added_cations_1e14_per_cm2": {"P": 1.81, "Ta": 5.44}, "method": "Learned potentials made this structure. NEP89 quenched the two films, and PET-MAD relaxed them, and then, with every mass set to 25 u, melted the middle of the stack at 5000 K, held it at 3200 K for 4.5 ps, cooled it to 1400 K in 9 ps and then to 100 K, and relaxed it. r²SCAN at 500 eV (PAW, Γ point, dipole correction) then relaxed it for up to 12 steps, towards 0.12 eV/Å. Atoms tagged 0 stayed where the potentials put them, and those tagged 2 moved as one body. The undoped stacks' and crystalline oxides' values were calculated beforehand in the DFT code, with the same PAW files. A threshold shift is the vacuum step of a blank, which is the same stack with a layer of HfO₂, less this stack's. In trials with P alone, no chain of bonds joined the silica to the hafnia in 3 of 16 cells. The shift of such a cell is that of two separate faces with the oxide between them, and not of a bonded gate stack.", "check_against_measurements": "This method missed its check: for six elements, differences between mean shifts were 0.32 V off, where 0.25 was allowed and predicting no change gives 0.44. That supports a large change's direction, and not its size. The other quantities are unchecked.", "limits": "There is no silicon channel, gate metal or fixed charge, and the layer was put at the interface by hand. The potentials have no explicit long-range electrostatics. PET-MAD's energies favour large dipoles more than r²SCAN's do, so it probably exaggerates differences between layers. The slab's free faces can set its gap. The melt's height is fixed by an assumed volume for each oxide, which the added thickness mostly repeats.", "note": "This is one small glass. Its step scatters from glass to glass by 0.6 to 1.2 V, depending on the layer, so only the mean of many is a prediction. A state's shares are as the DFT code divides it among the atoms, and another division would give other shares.", "zero_of_the_shifts": "The blank only adds HfO₂ to HfO₂, which should shift nothing, yet its vacuum step lies 0.26 ± 0.05 V from that of the stack with no layer, for an unknown cause. So the zero of these shifts is unsure by about that much, and those from the blank were mostly more negative than the measured ones. This layer's mean shift is negative from the blank and positive from the stack with no layer, so the calculation doesn't show which way it moves a threshold.", "threshold_shift_of_all_cells_V": {"mean": -0.209, "standard_error": 0.077, "cells": 125, "mean_from_the_stack_with_no_layer": 0.042}, "r2SCAN": {"vacuum_step_hafnia_less_silica_eV": -2.253, "slab_gap_eV": 3.826, "highest_filled_state_shares": {"Si": 0.0, "O": 0.95, "Hf": 0.05, "Ta": 0.01, "P": 0.0}, "lowest_empty_state_shares": {"Si": 0.0, "O": 0.33, "Hf": 0.06, "Ta": 0.6, "P": 0.01}, "threshold_shift_V": 0.559, "largest_force_left_eV_per_angstrom": 0.299, "dopants": {"P": {"effective_coordination_number": 3.86, "oxygen_bond_angstrom": 1.541, "share_of_its_oxygens_on_Si": 0.0, "share_of_its_oxygens_on_Hf": 0.62}, "Ta": {"effective_coordination_number": 4.76, "oxygen_bond_angstrom": 1.931, "share_of_its_oxygens_on_Si": 0.17, "share_of_its_oxygens_on_Hf": 0.48}}, "Si_O_Si_bridges": 46, "oxygens_on_one_Si": 4, "O_O_bonds": 0}, "structure_from_the_learned_potentials": {"cell_angstrom": [10.5, 10.5, 30.0], "elements": "Si O O O O O Si O O O O O Si Si O Si O O O Si O O O Si O Si Si Si O O Si Si O Si Si Si O O O Si Si O Si O O Si O O O O O Si O Si O O O O Si O Si O Si O O O O O O O O O O O O O O O Hf Hf O O O O O Hf Hf Hf Hf O O O O O O O Hf O Hf Hf O Hf O Hf Hf O O O O O Hf O O O O O O Hf O O O Hf O O Hf Hf O Hf O O Hf O Hf Hf O Hf O O O O O O Hf Hf O O O Ta Ta Ta O P O O O O O O O O O O O O Ta O O Ta O P Ta O", "tags": "1101111100111111100001001000011101100010000010000010101010100010111001111112221212212121112122112122222122211121121221121211111222122122111222111111111111111111111111111111", "positions_angstrom": [[0.298, 1.986, 11.643], [1.62, 5.515, 12.907], [5.498, 1.942, 7.813], [5.647, 7.503, 11.843], [0.274, 3.397, 12.461], [3.716, 7.955, 9.984], [2.622, 6.88, 9.435], [0.962, 8.926, 16.51], [8.62, 5.064, 6.713], [3.021, 6.167, 8.019], [4.291, 1.303, 12.57], [8.203, 3.475, 11.333], [5.142, 8.416, 10.616], [8.157, 2.192, 12.389], [4.217, 5.552, 12.718], [8.343, 6.288, 13.363], [6.798, 5.703, 13.505], [2.45, 4.68, 5.81], [6.457, 4.384, 8.042], [3.416, 8.642, 6.274], [3.221, 0.674, 7.453], [8.248, 5.546, 9.31], [1.993, 8.897, 7.07], [6.089, 3.212, 6.991], [6.24, 5.112, 11.012], [8.752, 9.887, 7.335], [2.376, 6.126, 6.504], [6.188, 8.374, 7.825], [5.011, 3.895, 5.987], [3.738, 1.648, 9.944], [2.865, 5.065, 11.975], [5.592, 0.327, 12.412], [9.232, 0.253, 6.036], [7.863, 5.006, 10.799], [0.456, 4.591, 13.546], [0.744, 7.982, 7.597], [3.233, 3.182, 7.806], [9.786, 8.64, 7.508], [1.178, 7.594, 9.135], [7.53, 5.58, 7.829], [8.826, 3.444, 6.614], [0.48, 1.343, 7.653], [0.002, 1.269, 6.094], [3.533, 9.895, 5.244], [2.568, 5.728, 10.541], [3.462, 3.5, 6.206], [7.404, 2.807, 6.143], [4.726, 8.61, 7.207], [8.807, 0.345, 8.654], [3.287, 2.171, 5.299], [7.004, 3.362, 16.019], [3.953, 1.818, 8.355], [1.755, 1.282, 11.794], [2.821, 0.724, 5.847], [3.066, 3.49, 11.723], [9.991, 2.781, 5.686], [6.85, 1.289, 12.089], [9.069, 2.975, 8.156], [5.717, 5.948, 12.305], [6.768, 6.92, 7.407], [9.789, 1.638, 8.713], [0.836, 6.633, 6.666], [3.237, 1.909, 11.49], [7.237, 9.408, 7.161], [5.132, 9.921, 11.158], [0.034, 2.085, 10.055], [8.595, 6.126, 11.75], [3.229, 7.18, 5.593], [1.272, 0.677, 5.332], [5.996, 9.819, 13.639], [8.266, 2.616, 13.948], [6.222, 8.426, 9.419], [10.426, 1.1, 15.764], [3.636, 5.459, 21.097], [0.922, 1.907, 20.836], [10.02, 5.377, 24.707], [1.963, 5.383, 24.746], [7.532, 3.635, 22.938], [7.686, 1.712, 19.35], [0.815, 0.127, 24.327], [8.354, 8.338, 17.017], [10.058, 3.626, 22.75], [1.965, 8.876, 24.746], [6.272, 7.224, 18.703], [4.765, 5.389, 24.688], [2.312, 2.011, 19.385], [3.396, 8.882, 23.212], [10.193, 3.646, 20.676], [4.47, 0.155, 17.174], [6.225, 8.776, 20.792], [4.767, 1.888, 24.69], [8.035, 5.776, 17.307], [10.057, 7.129, 22.75], [4.806, 7.134, 22.73], [8.91, 1.845, 21.088], [0.887, 5.404, 20.908], [8.648, 5.384, 23.234], [3.759, 8.86, 21.022], [8.648, 1.885, 23.234], [0.816, 7.129, 24.329], [7.534, 7.136, 22.939], [6.056, 0.137, 24.322], [4.765, 8.886, 24.686], [4.931, 0.055, 20.614], [0.817, 3.628, 24.329], [2.277, 0.129, 22.928], [4.805, 3.632, 22.734], [1.328, 7.175, 19.08], [9.037, 7.121, 19.01], [6.351, 3.534, 18.54], [6.058, 3.636, 24.321], [6.113, 5.308, 20.55], [0.898, 8.988, 20.901], [7.205, 5.386, 24.751], [6.138, 1.923, 20.677], [2.28, 3.632, 22.932], [10.021, 8.885, 24.706], [10.446, 7.291, 20.695], [8.849, 8.73, 21.033], [1.967, 1.878, 24.746], [3.612, 1.899, 21.127], [6.058, 7.136, 24.318], [8.86, 5.427, 21.028], [3.858, 6.646, 18.774], [4.895, 7.194, 20.535], [7.703, 5.297, 19.342], [1.003, 0.462, 18.665], [3.397, 1.881, 23.214], [7.208, 1.888, 24.756], [7.53, 0.138, 22.94], [4.968, 3.58, 20.648], [7.205, 8.888, 24.752], [3.396, 5.384, 23.214], [7.591, 8.904, 19.336], [2.277, 7.132, 22.927], [8.648, 8.887, 23.233], [0.95, 3.737, 18.996], [8.719, 3.567, 19.272], [3.56, 3.658, 19.22], [4.804, 0.135, 22.733], [10.025, 1.878, 24.703], [10.056, 0.125, 22.747], [2.323, 5.336, 19.466], [10.362, 0.114, 20.637], [6.284, 10.49, 18.982], [3.227, 9.025, 17.801], [2.926, 0.337, 15.925], [5.155, 6.641, 17.035], [7.12, 9.087, 15.008], [2.09, 7.627, 17.358], [7.892, 1.454, 17.373], [9.0, 6.981, 17.346], [6.212, 7.303, 15.736], [8.248, 7.784, 14.006], [9.598, 5.401, 13.96], [9.466, 1.223, 12.158], [8.872, 0.011, 19.264], [2.012, 5.402, 17.337], [9.698, 3.413, 16.639], [10.357, 6.645, 16.82], [8.146, 0.118, 15.119], [5.908, 9.658, 16.378], [4.985, 2.176, 16.921], [5.115, 4.737, 16.804], [1.0, 3.87, 16.786], [1.141, 4.021, 14.917], [3.797, 0.675, 19.02], [1.248, 0.29, 16.749], [1.97, 2.326, 17.188], [5.887, 3.39, 17.026], [8.606, 1.986, 15.765], [3.554, 7.079, 16.17]]}, "structure_after_r2SCAN": {"cell_angstrom": [10.5, 10.5, 30.0], "elements": "Si O O O O O Si O O O O O Si Si O Si O O O Si O O O Si O Si Si Si O O Si Si O Si Si Si O O O Si Si O Si O O Si O O O O O Si O Si O O O O Si O Si O Si O O O O O O O O O O O O O O O Hf Hf O O O O O Hf Hf Hf Hf O O O O O O O Hf O Hf Hf O Hf O Hf Hf O O O O O Hf O O O O O O Hf O O O Hf O O Hf Hf O Hf O O Hf O Hf Hf O Hf O O O O O O Hf Hf O O O Ta Ta Ta O P O O O O O O O O O O O O Ta O O Ta O P Ta O", "tags": "1101111100111111100001001000011101100010000010000010101010100010111001111112221212212121112122112122222122211121121221121211111222122122111222111111111111111111111111111111", "positions_angstrom": [[0.163, 2.046, 11.655], [1.506, 5.572, 12.886], [5.498, 1.942, 7.813], [5.476, 7.584, 11.859], [0.119, 3.48, 12.425], [3.653, 8.001, 9.926], [2.589, 6.889, 9.416], [0.695, 9.096, 16.684], [8.62, 5.064, 6.713], [3.021, 6.167, 8.019], [4.149, 1.326, 12.522], [8.097, 3.601, 11.262], [5.064, 8.457, 10.566], [7.971, 2.312, 12.276], [4.115, 5.554, 12.728], [8.183, 6.404, 13.353], [6.663, 5.774, 13.49], [2.45, 4.68, 5.81], [6.457, 4.384, 8.042], [3.416, 8.642, 6.274], [3.221, 0.674, 7.453], [8.225, 5.618, 9.306], [1.993, 8.897, 7.07], [6.089, 3.212, 6.991], [6.128, 5.238, 10.971], [8.752, 9.887, 7.335], [2.376, 6.126, 6.504], [6.188, 8.374, 7.825], [5.011, 3.895, 5.987], [3.635, 1.686, 9.939], [2.762, 5.098, 11.975], [5.465, 0.42, 12.239], [9.232, 0.253, 6.036], [7.754, 5.136, 10.776], [0.299, 4.688, 13.482], [0.744, 7.982, 7.597], [3.233, 3.182, 7.806], [9.786, 8.64, 7.508], [1.14, 7.584, 9.133], [7.53, 5.58, 7.829], [8.826, 3.444, 6.614], [0.48, 1.343, 7.653], [0.002, 1.269, 6.094], [3.533, 9.895, 5.244], [2.528, 5.762, 10.54], [3.462, 3.5, 6.206], [7.404, 2.807, 6.143], [4.726, 8.61, 7.207], [8.807, 0.345, 8.654], [3.287, 2.171, 5.299], [6.498, 3.474, 15.847], [3.953, 1.818, 8.355], [1.611, 1.326, 11.833], [2.821, 0.724, 5.847], [2.911, 3.52, 11.728], [9.991, 2.781, 5.686], [6.684, 1.419, 11.89], [9.069, 2.975, 8.156], [5.585, 6.022, 12.292], [6.768, 6.92, 7.407], [9.789, 1.638, 8.713], [0.836, 6.633, 6.666], [3.084, 1.947, 11.467], [7.237, 9.408, 7.161], [5.034, 9.999, 10.995], [-0.013, 2.112, 10.063], [8.433, 6.281, 11.738], [3.229, 7.18, 5.593], [1.272, 0.677, 5.332], [5.885, 9.903, 13.437], [7.928, 2.763, 13.828], [6.202, 8.392, 9.424], [10.028, 1.325, 15.664], [3.032, 5.584, 21.008], [0.316, 2.033, 20.792], [9.377, 5.5, 24.594], [1.32, 5.505, 24.633], [6.888, 3.757, 22.825], [7.102, 1.879, 19.213], [0.172, 0.25, 24.214], [7.803, 8.514, 16.945], [9.414, 3.749, 22.636], [1.321, 8.999, 24.633], [5.7, 7.336, 18.61], [4.122, 5.511, 24.575], [1.737, 2.105, 19.346], [2.752, 9.004, 23.099], [9.585, 3.773, 20.571], [4.126, 0.303, 17.083], [5.602, 8.932, 20.65], [4.123, 2.011, 24.577], [7.488, 5.96, 17.169], [9.414, 7.251, 22.637], [4.163, 7.256, 22.616], [8.285, 1.991, 20.975], [0.259, 5.53, 20.83], [8.005, 5.507, 23.121], [3.137, 8.965, 20.896], [8.005, 2.007, 23.121], [0.172, 7.252, 24.216], [6.89, 7.259, 22.826], [5.413, 0.259, 24.208], [4.122, 9.008, 24.573], [4.296, 0.161, 20.475], [0.174, 3.751, 24.216], [1.634, 0.251, 22.815], [4.162, 3.754, 22.62], [0.824, 7.324, 19.036], [8.484, 7.258, 18.895], [5.851, 3.711, 18.381], [5.415, 3.758, 24.208], [5.512, 5.43, 20.423], [0.269, 9.134, 20.818], [6.562, 5.509, 24.638], [5.519, 2.058, 20.504], [1.637, 3.754, 22.818], [9.377, 9.007, 24.593], [9.852, 7.426, 20.591], [8.225, 8.83, 20.92], [1.324, 2.001, 24.633], [3.018, 1.98, 21.016], [5.415, 7.259, 24.205], [8.227, 5.556, 20.909], [3.259, 6.676, 18.671], [4.295, 7.316, 20.404], [7.104, 5.439, 19.193], [0.388, 0.628, 18.606], [2.754, 2.004, 23.101], [6.565, 2.01, 24.643], [6.886, 0.26, 22.827], [4.384, 3.721, 20.554], [6.562, 9.01, 24.639], [2.753, 5.506, 23.101], [7.006, 9.025, 19.219], [1.634, 7.254, 22.814], [8.004, 9.01, 23.119], [0.387, 3.82, 18.938], [8.162, 3.713, 19.143], [2.98, 3.763, 19.153], [4.161, 0.257, 22.62], [9.382, 2.001, 24.589], [9.413, 0.247, 22.634], [1.714, 5.425, 19.416], [9.748, 0.263, 20.53], [5.668, 10.625, 18.812], [3.322, 8.827, 17.536], [2.491, 0.434, 15.945], [4.568, 6.902, 16.85], [6.845, 9.241, 14.923], [1.738, 7.681, 17.344], [7.427, 1.63, 17.264], [8.469, 7.144, 17.236], [5.638, 7.582, 15.583], [8.031, 7.87, 14.055], [9.462, 5.522, 13.899], [9.29, 1.338, 12.146], [8.239, 0.149, 19.181], [1.397, 5.526, 17.31], [9.21, 3.625, 16.5], [9.813, 6.861, 16.682], [7.879, 0.27, 15.028], [5.579, 10.02, 16.117], [4.47, 2.373, 16.828], [4.685, 4.959, 16.664], [0.523, 3.959, 16.703], [0.884, 4.078, 14.882], [3.136, 0.676, 18.874], [0.798, 0.511, 16.705], [1.518, 2.436, 17.178], [5.387, 3.584, 16.864], [8.158, 2.159, 15.655], [2.905, 6.955, 15.961]]}, "run_times": ["melt and quench of 2 cells with the learned potential PET-MAD, 64 runs (172 atoms): 3,131 to 8,071 s each on 4 vCPUs (AMD EPYC).", "r²SCAN relaxation, 128 runs (172 atoms): 114 to 1,486 s each on 16 vCPUs (AMD EPYC, Intel Xeon).", "HSE06 single point, 4 runs (172 atoms): 612 to 1,026 s each on 16 vCPUs (AMD EPYC, Intel Xeon)."]}